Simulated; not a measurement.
{"formula": "Ta4BC", "space_group": "P2/m", "property": "electric field gradients and quadrupole couplings", "method": {"name": "r²SCAN", "program": "dft", "known_error": "In our tests on 74 crystals, 83 quadrupole couplings of various elements lay typically 10% from the measured ones, and within 25% four times in five, though small ones can be far off."}, "notes": ["The gradients are for atoms at rest. Vzz is the tensor's principal value of largest size. A coupling is the size of eQVzz/h, for the isotope's tabulated quadrupole moment Q (Stone, IAEA, INDC(NDS)-0833, 2021). A site's number counts its element's sites in the structure's order.", "Spin–orbit coupling is left out, which can move the gradients at and beside Ta. In our tests it moved some heavy elements' by next to nothing, and Bi's in Bi₂Se₃ by over half."], "caution": "Some of these results are doubtful; see the notes after them.", "values": {"sites": {"Ta1": {"Vzz_1e21_V_per_m2": 4.68, "asymmetry": 0.8, "isotope": "181Ta", "quadrupole_coupling_size_MHz": 359, "highest_NQR_line_MHz": 71.6}, "Ta2": {"Vzz_1e21_V_per_m2": -6.62, "asymmetry": 0.14, "isotope": "181Ta", "quadrupole_coupling_size_MHz": 508, "highest_NQR_line_MHz": 109}, "B": {"Vzz_1e21_V_per_m2": 0.07, "asymmetry": 0.11, "Vzz_axis": "towards a neighbouring Ta", "isotope": "11B", "quadrupole_coupling_size_MHz": 0.064, "highest_NQR_line_MHz": 0.032}, "C": {"Vzz_1e21_V_per_m2": 0.09, "asymmetry": 0.31}}}, "structure": {"cell": {"a": 4.992, "b": 3.125, "c": 5.449, "beta": 90.92}, "sites": [["Ta", "2m", 0.2533, 0, 0.3396], ["Ta", "2n", 0.2592, 0.5, 0.8343], ["B", "1a", 0, 0, 0], ["C", "1f", 0, 0.5, 0.5]], "relaxed_in": "r²SCAN", "starting_structure": "a calculated one from the Alexandria database"}, "ground_state": {"method": "r²SCAN", "program": "dft", "energy_above_hull_meV_per_atom": 85, "magnetic_order": "none"}, "notes_on_the_results": {"notes": ["By Löwdin's projections, B's p orbital along the axis of Vzz holds 0.93 electrons, and the two across it 0.94 each on average. These counts move charge from anions to cations, so they compare only between sites with like neighbours, and to about 0.03 electron. In our tests an imbalance of under 0.2 electron followed the gradient poorly.", "At Ta1, Ta2 and C, a coarser mesh of k-points may change the gradient by up to a quarter, or by 0.04 × 10²¹ V/m² where it is small."]}, "run_times": {"this_property": ["r²SCAN single point with electric field gradients, 2 runs (6 atoms): 9 s (2,160 k-points) and 13 s (4,488 k-points) on 16 vCPUs (AMD EPYC).", "r²SCAN single point (6 atoms, 1,000 k-points): 16 s on 4 vCPUs (AMD EPYC).", "Together these used 6.9 vCPU-minutes."]}}